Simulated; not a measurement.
{"formula": "Sr2Ag2RuO6", "space_group": "C2/m", "property": "Mössbauer parameters", "of": {"nucleus": "99Ru"}, "method": {"name": "r²SCAN", "program": "dft", "known_error": "In our tests its isomer shifts missed 11 measured ones by 0.06 mm/s on average, of a range of 1.9."}, "notes": ["The parameters are for atoms at rest. Velocities are for the γ ray of 89.4 keV. The coupling is eQVzz, for the excited level's tabulated quadrupole moment Q of +231 mb (Stone, IAEA, INDC(NDS)-0833, 2021).", "The hyperfine field rests on the calculated magnetic order, leaves out its orbital and dipolar parts, which can be as large, and isn't given as a value. In our tests on two oxides, with parallel spins, it was 0.9 and 2.9 times the measured one.", "The isomer shift is against Ru metal, from the density at the nucleus by a straight line that is fitted to the measured shifts of 11 sites. Four of those are complex ions, which we calculated in salts of our own choice. We haven't compared this nucleus's calculated couplings with measured ones.", "The gradients are those of the magnetic state, whose order, uneven filling of the orbitals or slight distortion can give a site a gradient or an asymmetry that the structure's symmetry forbids.", "The gradient at Ru depends on how its open d shell is filled, which spin–orbit coupling, left out here, can change. In our tests on four salts of Fe with nearly degenerate d orbitals, the splittings were mostly 1.6 to 3 times too large.", "The remaining notes are on the crystal's structure and ground state.", "Without a U, r²SCAN can turn an insulating oxide or halide with moments into a metal.", "r²SCAN can give a metal moments that are too large, or that the real one lacks, and can choose the wrong order."], "caution": "The crystal's structure or ground state is in some doubt; see the notes after the results.", "structure": {"cell": {"a": 6.029, "b": 10.574, "c": 6.229, "beta": 96.87}, "sites": [["Ag", "4g", 0, 0.1362, 0], ["Sr", "4h", 0, 0.3346, 0.5], ["Ru", "2c", 0, 0, 0.5], ["O", "4i", 0.2796, 0, 0.663], ["O", "8j", 0.11, 0.1366, 0.324]], "relaxed_in": "r²SCAN", "starting_structure": "a calculated one from the Alexandria database"}, "values": {"sites": {"Ru": {"isomer_shift_mm_per_s": 0.22, "quadrupole_coupling_mm_per_s": 1.07, "Vzz_1e21_V_per_m2": 13.8, "asymmetry": 0.69, "Vzz_axis": "at 82° to its shortest bond (to O)", "contact_hyperfine_field_T": null}}}, "ground_state": {"method": "r²SCAN", "program": "dft", "energy_above_hull_meV_per_atom": 146, "magnetic_order": "ferromagnetic", "kind_of_order_is_decided_in_this_method": false}, "notes_on_the_results": {"notes": ["At Ru the calculation gives a contact hyperfine field of −35.3 T, counted as positive along the crystal's net spin moment.", "By Löwdin's projections, Ru's d orbitals hold 5.91 electrons, and dxy + dx²−y² − (dxz + dyz)/2 − dz² is +0.09, with z along the axis of Vzz. These counts move charge from anions to cations, so they compare only between sites with like neighbours, and to about 0.03 electron. A positive imbalance makes Vzz more positive, but uneven p orbitals, which aren't counted, often outweigh it.", "The remaining notes are on the crystal's structure and ground state.", "The magnetic order is undecided, since the lowest states are too close to rank with confidence.", "The ground state leaves out spin–orbit coupling, which is strong on Ru, and can change or remove the moments, and with them the order and any gap."]}, "run_times": {"this_property": ["r²SCAN single point with electric field gradients, 2 runs (11 atoms, spin-polarised): 41 s (432 k-points) and 71 s (960 k-points) on 16 vCPUs (AMD EPYC).", "r²SCAN single point (11 atoms, 8×8×8 k-mesh, spin-polarised): 48 s on 16 vCPUs (AMD EPYC).", "Together these used 43 vCPU-minutes."]}}